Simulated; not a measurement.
{"formula": "NdBi2O4Cl", "space_group": "P4/mmm", "property": "phonon spectrum", "method": {"name": "harmonic phonons by finite displacements in r²SCAN", "program": "Our DFT code for the forces and phonopy 4.13 for the interpolation, with our own scripts for the force constants and sums", "known_error": "In our tests of r²SCAN on insulators without moments, the highest optical frequency at Γ, without any longitudinal shift, was typically 1.3% from the measured one (91 crystals) and the entropy at 298 K 1.2% (62), with nine in ten within about 6 and 4%, but one soft polar mode was 30% too low."}, "notes": ["The force constants are from frozen waves at 7 distinct wavevectors, on a superlattice that is at least 11 Å across.", "The LO–TO splitting is from Born charges and ε∞ found by perturbation theory in our DFT code with r²SCAN.", "The sums over the modes are given whether or not the crystal survives to each temperature, and leave out anharmonicity and thermal expansion.", "The sums also lack the part of the 4f electrons that are held in the core.", "An instability between the calculated wavevectors could be missed, as could a weak one to a uniform strain.", "The Debye temperature is that of a Debye spectrum with the same mean frequency, and can lie far from the usual one, which rests on the sound waves.", "The dispersion's lines are in the reciprocal axes of the conventional cell, and run from Γ up to the wave that doubles the primitive cell. A point with * is interpolated, which is least sure for the lowest branches, and can make a real mode imaginary. At ζ = 0 the longitudinal modes have their shift for that direction.", "The vibrations are calculated without spin–orbit coupling, which can shift them with such heavy atoms.", "Our tests of these vibrations against measurement had no crystal with a partly filled 4f shell in the core.", "The remaining notes are on the crystal's structure and ground state.", "Nd is calculated as trivalent, with its 4f electrons held in the core, so their moment and levels are left out. Its PAW file is pslibrary's, regenerated with an added f projector that was set by agreement with VASP.", "The gap in r²SCAN is typically 20 to 30% too narrow, by our tests.", "With spin–orbit coupling a gap in r²SCAN is usually too narrow, so it needn't be nearer the real one than the gap without.", "The ground state's values with spin–orbit coupling are our DFT code's without it, plus the changes that VASP finds in r²SCAN, since our DFT code can't add it with our PAW files that hold 4f electrons in the core."], "caution": "The crystal's structure or ground state is in some doubt; see the notes after the results.", "values": {"has_imaginary_modes": false, "highest_frequency_cm-1": 564, "optical_frequencies_at_gamma_cm-1": [55, 55, 78, 78, 107, 111, 111, 120, 204, 271, 271, 275, 275, 314, 410, 424, 441, 441, 455, 455, 530], "frequencies_at_zone_boundary_cm-1": {"Z": [17, 17, 43, 55, 55, 79, 79, 103, 108, 108, 163, 204, 270, 270, 276, 276, 315, 410, 441, 441, 455, 455, 529, 529], "X": [63, 65, 71, 91, 96, 102, 108, 109, 114, 146, 177, 186, 253, 365, 376, 380, 390, 392, 393, 413, 421, 474, 494, 499], "R": [63, 64, 82, 86, 97, 103, 104, 107, 115, 138, 181, 186, 254, 366, 377, 382, 390, 391, 393, 413, 420, 481, 493, 493], "M": [98, 98, 110, 113, 121, 121, 123, 129, 136, 136, 195, 195, 196, 228, 228, 300, 300, 301, 346, 346, 461, 536, 536, 564], "A": [102, 102, 114, 117, 117, 120, 121, 122, 137, 137, 195, 195, 196, 228, 228, 300, 300, 300, 346, 346, 463, 534, 546, 555]}, "dispersion_cm-1": {"(ζ, 0, 0)": {"ζ = 0": [0, 0, 0, 55, 55, 78, 107, 108, 111, 114, 120, 204, 271, 275, 275, 314, 410, 420, 424, 441, 455, 455, 524, 530], "ζ = 1/8*": [15, 30, 48, 58, 69, 79, 106, 109, 110, 114, 133, 196, 281, 284, 284, 319, 403, 420, 420, 439, 453, 459, 521, 526], "ζ = 1/4*": [39, 53, 62, 83, 84, 90, 105, 109, 110, 122, 157, 184, 276, 308, 309, 344, 394, 412, 417, 431, 444, 466, 511, 517], "ζ = 3/8*": [61, 63, 63, 91, 92, 100, 108, 109, 113, 137, 178, 178, 260, 343, 346, 366, 391, 402, 414, 418, 428, 472, 499, 505], "ζ = 1/2": [63, 65, 71, 91, 96, 102, 108, 109, 114, 146, 177, 186, 253, 365, 376, 380, 390, 392, 393, 413, 421, 474, 494, 499]}, "(ζ, ζ, 0)": {"ζ = 0": [0, 0, 0, 55, 55, 78, 107, 108, 111, 114, 120, 204, 271, 275, 275, 314, 410, 420, 424, 441, 455, 455, 524, 530], "ζ = 1/8*": [24, 34, 67, 71, 71, 85, 104, 105, 116, 126, 134, 191, 256, 262, 313, 323, 401, 420, 427, 432, 443, 470, 518, 530], "ζ = 1/4*": [62, 66, 86, 97, 97, 100, 101, 108, 123, 158, 162, 173, 224, 246, 296, 336, 370, 397, 403, 417, 435, 506, 515, 541], "ζ = 3/8*": [91, 97, 99, 102, 111, 112, 113, 125, 126, 155, 185, 187, 206, 238, 260, 313, 319, 328, 367, 373, 454, 529, 530, 557], "ζ = 1/2": [98, 98, 110, 113, 121, 121, 123, 129, 136, 136, 195, 195, 196, 228, 228, 300, 300, 301, 346, 346, 461, 536, 536, 564]}, "(0, 0, ζ)": {"ζ = 0": [0, 0, 0, 55, 55, 78, 78, 111, 111, 120, 157, 204, 271, 271, 275, 275, 314, 410, 441, 441, 455, 455, 529, 530], "ζ = 1/8*": [7, 7, 15, 55, 55, 78, 78, 110, 110, 118, 158, 204, 271, 271, 276, 276, 314, 410, 441, 441, 455, 455, 529, 530], "ζ = 1/4*": [12, 12, 29, 55, 55, 79, 79, 109, 109, 112, 161, 204, 271, 271, 276, 276, 315, 410, 441, 441, 455, 455, 529, 530], "ζ = 3/8*": [16, 16, 39, 55, 55, 79, 79, 106, 108, 108, 163, 204, 270, 270, 276, 276, 315, 410, 441, 441, 455, 455, 529, 530], "ζ = 1/2": [17, 17, 43, 55, 55, 79, 79, 103, 108, 108, 163, 204, 270, 270, 276, 276, 315, 410, 441, 441, 455, 455, 529, 529]}}, "density_of_states": {"bin_width_cm-1": 40, "percent_of_modes": [1, 8, 27, 6, 8, 2, 6, 6, 6, 7, 9, 4, 7, 5, 0]}, "mean_frequency_cm-1": 251, "mean_frequency_by_element_cm-1": {"Nd": 142, "Bi": 111, "O": 384, "Cl": 108}, "debye_temperature_of_the_mean_frequency_K": 482, "widest_gap_cm-1": 0, "zero_point_energy_meV_per_atom": 46.7, "vibrational_free_energy_meV_per_atom": {"50 K": 46, "100 K": 43, "200 K": 27, "298 K": 3, "600 K": -112, "1000 K": -323}, "vibrational_entropy_J_per_K_mol_atoms": {"50 K": 3.2, "100 K": 9.4, "200 K": 20.0, "298 K": 28.0, "600 K": 44.0, "1000 K": 56.4}, "isochoric_heat_capacity_J_per_K_mol_atoms": {"50 K": 6.1, "100 K": 11.9, "200 K": 18.5, "298 K": 21.4, "600 K": 23.9, "1000 K": 24.6}, "isochoric_specific_heat_at_298_K_J_per_g_K": 0.259, "mean_on_site_force_constant_N_per_m": {"Nd": 206, "Bi": 204, "O": 149, "Cl": 27}, "rms_displacement_along_one_axis_at_298_K_Å": {"Nd": 0.078, "Bi": 0.079, "O": 0.087, "Cl": 0.142}, "rms_displacement_along_one_axis_at_0_K_Å": {"Nd": 0.032, "Bi": 0.03, "O": 0.056, "Cl": 0.068}, "rms_displacement_by_axis_at_298_K_Å": {"Nd": {"c": 0.092, "perpendicular to c": 0.07}, "Bi": {"c": 0.08, "perpendicular to c": 0.079}, "O": {"c": 0.098, "perpendicular to c": 0.081}, "Cl": {"c": 0.141, "perpendicular to c": 0.143}}}, "structure": {"cell": {"a": 3.925, "c": 9.087}, "sites": [["Nd", "1a", 0, 0, 0], ["Bi", "2h", 0.5, 0.5, 0.281], ["O", "4i", 0, 0.5, 0.1621], ["Cl", "1b", 0, 0, 0.5]], "relaxed_in": "r²SCAN", "starting_structure": "a measured one from the Crystallography Open Database"}, "ground_state": {"method": "r²SCAN", "program": "our DFT code", "energy_above_hull_meV_per_atom": 0, "magnetic_order_without_4f_moments": "none"}, "notes_on_the_results": {"notes": ["The optical frequencies at Γ are without the shift of the longitudinal modes, which takes none above the highest.", "The zone's boundary is listed only where a wave doubles the cell. The softest mode there has 71% of its kinetic energy on Bi and 21% on Nd, and moves the atoms mostly perpendicular to c.", "The spectrum has no gap wider than 6 cm⁻¹.", "The remaining notes are on the crystal's structure and ground state.", "The ground state's band edges weren't searched for again with spin–orbit coupling, so its gap with that may be too wide."]}, "run_times": {"this_property": ["Our DFT code, r²SCAN single point, 9 runs (8 atoms, 256 k-points): 11 to 38 s each on 4 vCPUs (AMD EPYC), summing to 4.8 min.", "Our DFT code, r²SCAN single point, 24 runs: from 16 s (16 atoms, 128 k-points) to 64 s (32 atoms, 64 k-points) on 16 vCPUs (AMD EPYC), summing to 11 min.", "Our DFT code, r²SCAN DFPT permittivity and Born charges with their ground state (8 atoms, 100 k-points, 400-point k-mesh for the field's response in a reduced basis, 1,176-point k-mesh for the sum of the electric susceptibility): 2.0 min on 4 vCPUs (AMD EPYC).", "phonopy, phonon spectrum and thermal properties from given force constants (8 atoms): 2 s on 4 vCPUs (AMD EPYC).", "phonopy, phonon density of states from given force constants (8 atoms): 2 s on 4 vCPUs (AMD EPYC).", "phonopy, phonon dispersion from given force constants (8 atoms): 2 s on 4 vCPUs (AMD EPYC).", "Together these used 3.5 vCPU-hours."]}}